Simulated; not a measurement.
{"film": "Ti5Si3", "face": "Ti₅Si₃(0001)", "precursor": "Ti(C6H6)2", "co_reactants": ["SiH3Cl"], "abbreviations": {"C6H6": "benzene, C6H6"}, "about": "A calculated cycle of thermal atomic layer deposition (ALD), in growth on one face of the film itself, so it says nothing of nucleation on another material. Its values are calculated, and use a measurement only where they say so. The precursor and the process may never have been tried, and volatility wasn't calculated. * marks an adsorbed species, (g) a gas and (s) a solid. Formulas show which atoms are joined, and no multiple bonds.", "caveat": "In rev-vdW-DF2's tests of this slab with Cl, CO and an adatom, a finer k-mesh than the energies' moved an energy of adsorption by up to 0.005 eV (0.2%), and more held layers by 0.08 eV (3.8%), where the percentages are of those energies' mean size. The moments lie in the slab's held underside, and the calculated crystal has none. They vary by a few μB a cell with the method and the k-mesh, at little cost in energy. r²SCAN+rVV10 would make the clean slab a stronger magnet, and 10 meV an atom lower than without spin, but that state isn't used.", "series": ["Thermal ALD on Ti₅Si₃(0001) with SiH3Cl, in which the metal's precursor changes", "Thermal ALD on Ti₅Si₃(0001) from Ti(C6H6)2, in which the co-reactant changes", "Thermal ALD from Ti(C6H6)2 and SiH3Cl, in which the film or its face changes"], "conditions": "Ti(C6H6)2 at 10 Pa for 2 s, then SiH3Cl at 100 Pa for 10 s, each followed by 5 s in vacuum.", "method": {"slab": "The slab was cut from the crystal at rev-vdW-DF2's lattice (a = 7.444, c = 5.105 Å), and is 7.7 Å thick, with its lowest 53% of atoms held and Si and Ti outermost. In rev-vdW-DF2 it had the lowest surface energy of 13 endings of 3 low-index faces that aren't polar, each in its smallest cell, at chemical potentials midway between those of the film's equilibria with its two neighbouring solids. It's a magnet in rev-vdW-DF2, with up to 0.3 μB on an atom, and the learned potentials that proposed its structures take no spin.", "dft": "Plane-wave PAW DFT in our DFT code. Each adsorbed fragment and each step was calculated alone on a slab about 11 to 14 Å wide. Learned potentials proposed poses and paths, and rev-vdW-DF2 gave the structures and the adsorbates' harmonic vibrations. r²SCAN+rVV10, optB88-vdW and RPBE are single points on those. optB88-vdW is close kin to rev-vdW-DF2, so their agreement shows little. RPBE has no dispersion, and can leave a molecule unbound on those structures, which acts as a false barrier to its landing, so its kinetics means little for bulky precursors. r²SCAN+rVV10 would make this slab a magnet, so for states with a moment it ran without spin, and rev-vdW-DF2's change with spin was added. ", "network": "The steps were listed by rule: the loss of each ligand, the scissions of small fragments, chosen transfers of H and of ligands, and the ways to volatile products. A step outside that list may be faster. A metal complex or silane that any of our cycles doses is taken only in the pose in which it lands, even where a step makes it on the face. Some have a form that is lower by 0.2 to about 2 eV, so such a step can be far too slow. A larger ligand breaks down only by the one or two routes that a rough search with the learned potential PET-MAD found easiest, and takes H in one order. That choice matters: for one Ru precursor, adding other cycles' carbon fragments cut the growth 7 to 600 times, and the precursor's own deposition thousands of times.", "rates": "Harmonic transition-state theory, on the adsorbates' own modes less a saddle's lowest, with those under 50 cm⁻¹ raised to that, and ideal gases with their full entropy. There's no tunnelling, and equivalent paths count once. Diffusion and a molecule's landing in its adsorbed state are assumed to have no barrier. An atom joins or leaves a solid, with no barrier, as a bare adatom. On a flat face a lone one usually lies well above the solid, so the last ligand may leave more easily at a real step or island. A metal atom can also do so with one of the face's O, as at a kink, and in a further run with one halogen. Either can give etching, which may or may not be real. Where DFT's layers of a compound film's own elements, or of Al or Zn, gather into islands, atoms also pass straight between those and the solids, which can speed etching as well as growth, though a step's values are a lone adatom's. Other atoms first have to leave theirs.", "simulation": "Our own mean-field rate equations, with 15 sites a nm² and nothing fitted to measurements, ran from the clean face for up to 100 cycles. Residues can go on building up for thousands, so even a growth that isn't marked as still changing may later fall, or stop. By-products never return, one with a metal, Si or B but no C or H leaves no faster than its vapour pressure in that functional allows (where it isn't also a reactant, and the calculated solids and 100 Pa of O2 can make it up; RPBE's is often many powers of ten above the others', and can give false etching), and the face keeps its structure. In a cycle, residues stay on top and block the face, and a solid that their chemical potentials favour is only noted. The precursor was also run by itself, on the steps that all its cycles on this face share, and once more with its metal's carbides, nitrides, oxides and phosphides free to grow and one atomic layer of the film within reach. Any carbon of its own can also become graphite, with no barrier, in a third such run, and in no other. In those three its own O, and its N except on a nitride, are crowded as its other fragments are. No other solid has a surface of its own, so the model can miss the growth of an oxide that ends a real window. The cycles ended sooner only where they repeated exactly, or were very slow to integrate. Any others are marked as still changing if their deposit varied by over 5% plus 0.005 atoms a nm² in the last 30, unless they swing. A swing's mean can depend on the time steps. The metal and each calculated compound of the film's two elements can grow, with no barrier to nucleation or to mixing, though a bare metal atom reaches a compound only through its pure solid, and one atomic layer of the earlier film can react in each cycle, or in the whole of a reactant's run by itself. Many windows rest on that depth. Si or B that nothing takes up stays adsorbed, so its dose limits itself by assumption. Bare foreign adatoms that are under 1e-20 a site name no solid, unless the face also holds islands of them, or bare carbon chains.", "crowding": "A fragment's binding weakens as in DFT's layers of it, or of one with the same two or more atoms other than H, and steeply beyond the densest, which a small cell can make too sharp for a large ligand. Any other, and NH3, is raised by the layer's spreading pressure times its van der Waals footprint, and if it's volatile by at most its binding. Any attraction in DFT's layers is left out, unless single atoms gather into islands. A gas with a calculated vapour pressure counts as volatile above 1e-4 Pa, a sharp switch that can itself start or stop the growth. Only this cycle's own layers lend their curves, so another cycle on this face may crowd the same fragment differently. A molecule that may lie on top of the layer takes almost no room, so one that evaporates slowly can pile up past a layer. A metal complex's saddle is raised as its reactants are, and any other by the mean of its two sides. There are no hydrogen bonds between unlike species, so NH3 and H2O are hindered too much. In 5678 of our rev-vdW-DF2 calculations of a fragment or a saddle in a layer of another, made after this rule was chosen, the mean rise was 0.52 eV, and 0.80 eV by this rule, whose mean error was 0.50 eV (77% of the rises' mean size). 40% of those layers were of O, CO, Cl or F, and 75% on pure metals. A full layer can jam, since a step's products need their whole size in it, which can give a false lack of growth. Growth can be very sensitive to those sizes: making one residue 7% smaller cut one cycle's a hundredfold, and giving fragments that differ only in H their own sizes, in place of one, moved some onsets by over 200 K, in several functionals alike. The model also assumes that H crowds only H, that bare metal atoms crowd only each other, that a co-reactant's own O, N, halogen, Si, B, Al or Zn species crowd only each other (but for O beside a halide or oxide precursor), and that all the rest crowd each other. In DFT's layers those groups do crowd each other. The assumption stands in for a real layer's defects and for reactions on top of it, so the groups' amounts can add up to more than a real face holds. One further run has a single group. Where a layer was calculated in two cells, and its lone fragment binds more strongly in the wider one than in the narrower, that gain is left out, as is any smaller repulsion."}, "checks_against_measurements": ["This model missed our pass mark against published processes (70% of each outcome right, and temperatures within 50 K, better than guessing their median and 75% in order). So did an earlier version, whose cases guided its changes. It ran at its own doses, on flat faces, and is fitted to no case, but wasn't built blind to any. Growth counted, self-limited or not, at any temperature that the paper tried, unless one foreign solid stayed favoured. The figures are rev-vdW-DF2's. Its new cases are too few for a pass. Of 6 processes that grew the metal, it grew it in 3, but all of those are just old cases with one more dose. In 6 that grew an oxide or a nitride, it grew no metal, but nothing else either. For 7 precursors, its temperatures of decomposition were a mean 219 K from the published ones (42% of the absolute temperature; +162 K with its sign), or 120 K (23%; +40 K) if their carbon can become graphite, against 85 K for guessing their median. Many of the published ones are only upper bounds, and one is disputed. On the old cases, which are no test of the changes, it grew the metal in 19 of the 24 that did (RPBE in 4, and rev-vdW-DF2 in 2 if every adsorbate crowds every other), and wrongly in 3 of the 11 that didn't. It was off by 78 K (16%; +58 K) in 18 lowest reported temperatures of growth, against 47 K for guessing, and by 267 K (50%; +255 K) in 8 of decomposition, or 126 K (24%; +37 K) with graphite, against 86 K. Temperatures outside 50 to 650 °C count as those ends, and without graphite 9 of the 15 precursors didn't decompose below 650 °C. Most of the processes that grew the metal burn the ligands of Ru, Rh or Ir, and none confirms the model's growth from a chloride, or of a silicide or an aluminide.", "The model also missed our pass mark on published processes for Co, Cu, Ni, Pt, W and four nitrides, with no silicide or aluminide among them. They were listed beforehand, but the model was then changed after runs on closely related cycles, and a few weren't calculated. In rev-vdW-DF2 it grew the metal in 13 of 15 that did (7 if every adsorbate crowds every other, and 4 in RPBE), though two of those were only a Cu precursor's own decomposition. The count stayed at 13 until more of nitrogen's steps were added, which made it 14, but that came after these results had been seen, so the gain is no test. It grew the metal in just 2 of 12 more that had been set aside as poorer tests. It grew a conducting nitride in 2 of 10 that did, and only from 450 °C. Of 28 that gave an oxide, another nitride or nothing, it wrongly grew the conductor in 11 (4 with that crowding), and nothing in 14. With O₂ or O₃ as the only co-reactant, all 12 processes of Co, Cu, Ni and W really gave oxides, but it gave the metal in 7. It was off by a mean 122 K (23% of the absolute temperature; +89 K with its sign) in 11 lowest reported temperatures of growth, most of all on the nitrides, against 79 K for guessing their median. In 11 temperatures of decomposition, many only bounds and none on Cu or Ni, it was off by 264 K (51%; +264 K), or 135 K (26%; +84 K) with graphite, against 66 K. Those figures count as 650 °C the 2 that didn't grow below that, and the 7 that didn't decompose (1 with graphite).", "Against the tabulated enthalpies of 26 whole reactions of 12 precursors (halides, carbonyls and RuO₄), for each molecule of precursor, the mean absolute error was 1.57 eV (47% of the mean size) in rev-vdW-DF2, 1.59 (47%) in r²SCAN+rVV10, 1.94 (57%) in optB88-vdW and 1.76 (52%) in RPBE. Every one was too far uphill in every method, so the methods' spread doesn't show this error. VASP repeated three of them in all but RPBE, and was a further 0.05 to 0.36 eV uphill (2% to 13% of the error). In rev-vdW-DF2, 93 differences between them of over 0.3 eV (5.1 on average) were 15% off, and 95% had the right sign. So rev-vdW-DF2 missed our pass mark (0.5 eV and 15%). For 3 that burn two precursors' ligands, the mean absolute error was 5.53 eV (8.9% of the mean size) in rev-vdW-DF2, 4.46 (7.1%) in r²SCAN+rVV10, 5.67 (9.1%) in optB88-vdW and 4.88 (7.8%) in RPBE. So rev-vdW-DF2 missed our pass mark (the same).", "Against 15 barriers of small molecules on Ru, Rh, Ir and NiAl, derived from measurements (three are those of functionals that match molecular beams, one of them RPBE), the mean absolute error was 0.41 eV (46% of the mean size) in rev-vdW-DF2, 0.50 (55%) in r²SCAN+rVV10, 0.35 (39%) in optB88-vdW and 0.16 (18%) in RPBE. On average rev-vdW-DF2 put the 7 from the gas 0.56 eV (77%) too low, the 5 splittings on the surface 0.29 eV (31%) too low and the 3 recombinations 0.28 eV (22%) too high. In rev-vdW-DF2, 29 differences between them of over 0.2 eV (0.87 on average) were 58% off, and 86% had the right sign. So rev-vdW-DF2 missed our pass mark (0.2 eV and 25%, with differences under 50% off and 85% right in sign). RPBE met it. Trends between faces are barely tested. No measured case had a halogen, a precursor or a large ligand, or was on Mo or a silicide.", "Against 9 binding energies of H, O and small molecules on Ru, Rh and Ir, derived from measurements, the mean absolute error was 0.33 eV (29% of the mean size) in rev-vdW-DF2, 0.49 (43%) in r²SCAN+rVV10, 0.33 (29%) in optB88-vdW and 0.29 (25%) in RPBE. In rev-vdW-DF2, all of them were too strong. RPBE's error is mostly that of NH₃ and two alkanes, which it binds too weakly or not at all. In rev-vdW-DF2, 7 differences between them of over 0.2 eV (0.61 on average) were 25% off, and 100% had the right sign. So rev-vdW-DF2 missed our pass mark (0.2 eV and 25%, with differences under 50% off and 85% right in sign). Trends between faces are barely tested. No measured case had a halogen, a precursor or a large ligand, or was on Mo or a compound."], "this_network": {"fragments": 68, "steps": {"with a saddle": 74, "with no saddle on their lowest proposed path": 8, "with an estimated top": 1, "dropped, since a fragment of theirs falls apart by itself": 1}, "layers": 13}, "how_steps_are_given": "Each functional's list is the reaction energy and the barrier (electronic, in eV), and log10 of the rate constant per second at 200, 300 and 400 °C. All are for the bare face, and count from reactants that lie apart, so crowding changes them. A rate is the constant times each reactant's coverage, and a landing's is for one site at its dose's pressure. The bonds and the prefactor are rev-vdW-DF2's, and the prefactor goes with the electronic barrier at 300 °C. The lists of fastest steps rank only scissions, chosen transfers and desorption, and not additions or most other reverse steps, which may be faster.", "cycle": {"simulation": "rev-vdW-DF2's at 400 °C", "outcome": "no growth of Ti5Si3, with solid SiC favoured", "route": "A closed route for one unit of film, which doesn't run at any useful rate. It's pieced together from the commonest steps in any of that simulation's cycles, with a preference for taking up a co-reactant and for ordinary by-products.", "net": {"reaction": "5 Ti(C6H6)2(g) + 6 SiH3Cl(g) → Ti5Si3(s) + 10 C6H6(g) + 3 SiH2Cl2(g) + 6 H2(g)", "electronic energy, and free energy at 200, 300 and 400 °C with each gas at 1 bar, in eV": {"rev-vdW-DF2": [-6.47, -11.12, -12.06, -13.01], "r²SCAN+rVV10": [-6.32, -10.97, -11.91, -12.86], "optB88-vdW": [-6.3, -10.94, -11.89, -12.84], "RPBE": [-8.46, -13.1, -14.05, -15.0]}, "agreement": "The functionals agree on the sign at 300 °C, where they differ by up to 2.16 eV, or 17% of its mean size.", "by_other_methods": {"about": "Enthalpy at 298 K, partly from measurement. The gases and the solid's free atoms are in each method, in Gaussians, with rev-vdW-DF2's vibrations. The atoms condense by their elements' measured enthalpies of sublimation (CRC Handbook, 2000), and a compound forms from its elements in rev-vdW-DF2. It has no spin–orbit coupling, whose lowering of a heavy atom would put deposition further downhill. No rate or simulation uses it. Against the tabulated enthalpies of 12 reductions of gaseous halides and oxides by H₂, the mean absolute error was 0.46 eV (20% of the mean size) in ωB97M-V, 0.55 (23%) in ωB97M(2) and 0.35 (15%) in CCSD(T). So ωB97M-V missed our pass mark (0.5 eV and 15%). On the 26 reactions by which the slabs' methods were checked, the mean absolute error was 0.72 eV (21% of the mean size) in ωB97M-V, 0.85 (25%) in ωB97M(2) and 0.32 (9.4%) in CCSD(T). On the 3 that burn ligands, the mean absolute error was 1.68 eV (2.7% of the mean size) in ωB97M-V, 1.68 (2.7%) in ωB97M(2) and 0.32 (2.1%) in CCSD(T) (on the 1 that gave a value). No scored case had Rh or Ir.", "enthalpy_at_25_°C_eV": {"CCSD(T)": -6.26, "ωB97M-V": -11.03, "ωB97M(2)": -7.1}}}, "doses": [{"dose": "Ti(C6H6)2", "sum": "5 Ti(C6H6)2(g) + 3 Si* → Ti5Si3(s) + 10 C6H6(g)", "steps": [{"step": "Ti(C6H6)2(g) → Ti(C6H6)2*", "times": "5", "rev-vdW-DF2": [-2.57, 0.0, 3.8, 3.7, 3.7], "r²SCAN+rVV10": [-2.69, 0.0, 3.8, 3.7, 3.7], "optB88-vdW": [-2.52, 0.0, 3.8, 3.7, 3.7], "RPBE": [-0.5, 0.0, 3.1, 2.3, 1.7]}, {"step": "Ti(C6H6)2* → Ti(cyclo[CCHCHCHCHCH])(C6H6)* + H*", "times": "5", "rev-vdW-DF2": [-2.62, 0.14, 12.8, 12.8, 12.8], "r²SCAN+rVV10": [-2.72, 0.12, 13.0, 13.0, 13.0], "optB88-vdW": [-2.42, 0.21, 12.0, 12.2, 12.3], "RPBE": [-1.85, 0.33, 10.7, 11.1, 11.4], "bonds_at_the_saddle": "C–H 1.43 Å", "log10_prefactor": 14.0}, {"step": "Ti(cyclo[CCHCHCHCHCH])(C6H6)* → Ti(C6H6)* + cyclo[CCHCHCHCHCH]*", "times": "5", "rev-vdW-DF2": [0.23, 1.46, -3.6, -0.7, 1.4], "r²SCAN+rVV10": [0.27, 1.55, -4.5, -1.5, 0.7], "optB88-vdW": [0.25, 1.33, -2.3, 0.4, 2.3], "RPBE": [0.06, 1.0, 1.3, 3.3, 4.8], "bonds_at_the_saddle": "Ti–C 2.53 Å", "log10_prefactor": 12.1}, {"step": "Ti(C6H6)* → Ti* + C6H6*", "times": "10", "rev-vdW-DF2": [0.37, 0.92, 3.0, 4.7, 5.9], "r²SCAN+rVV10": [0.45, 1.08, 1.2, 3.3, 4.7], "optB88-vdW": [0.41, 0.94, 2.7, 4.5, 5.8], "RPBE": [0.44, 1.05, 1.6, 3.6, 5.0], "bonds_at_the_saddle": "Ti–C 3.10 Å", "log10_prefactor": 12.8}, {"step": "C6H6* → C6H6(g)", "times": "10", "rev-vdW-DF2": [1.93, 1.93, -3.7, -0.1, 2.3], "r²SCAN+rVV10": [2.06, 2.06, -5.0, -1.2, 1.4], "optB88-vdW": [1.8, 1.8, -2.3, 1.0, 3.3], "RPBE": [0.38, 0.38, 12.9, 13.1, 13.1], "log10_prefactor": 16.9}, {"step": "Ti* + cyclo[CCHCHCHCHCH]* → Ti(cyclo[CCHCHCHCHCH])*", "times": "5", "note": "Its lowest proposed path only rose, with no saddle, so the barrier is a lower bound for that path.", "rev-vdW-DF2": [-0.35, 0.69, 6.4, 7.7, 8.6], "r²SCAN+rVV10": [-0.39, 0.68, 6.5, 7.7, 8.6], "optB88-vdW": [-0.33, 0.6, 7.4, 8.5, 9.2], "RPBE": [-0.23, 0.47, 8.8, 9.6, 10.2], "log10_prefactor": 13.7}, {"step": "Ti(cyclo[CCHCHCHCHCH])* + H* → Ti(C6H6)*", "times": "5", "rev-vdW-DF2": [0.8, 1.56, -3.3, -0.2, 1.9], "r²SCAN+rVV10": [0.77, 1.58, -3.5, -0.4, 1.7], "optB88-vdW": [0.66, 1.45, -2.0, 0.8, 2.7], "RPBE": [0.41, 0.97, 3.1, 5.0, 6.4], "bonds_at_the_saddle": "C–H 1.55 Å", "log10_prefactor": 13.5}, {"step": "Ti* → Ti(s)", "times": "5", "reaction_energy_eV": {"rev-vdW-DF2": 0.0, "r²SCAN+rVV10": -0.03, "optB88-vdW": -0.03, "RPBE": 0.03}}, {"step": "5/3 Ti(s) + Si* → 1/3 Ti5Si3(s)", "times": "3", "reaction_energy_eV": {"rev-vdW-DF2": -1.81, "r²SCAN+rVV10": -2.02, "optB88-vdW": -1.73, "RPBE": -1.91}}]}, {"dose": "SiH3Cl", "sum": "6 SiH3Cl(g) → 3 SiH2Cl2(g) + 6 H2(g) + 3 Si*", "steps": [{"step": "SiH3Cl(g) → SiH3Cl*", "times": "6", "rev-vdW-DF2": [-2.65, 0.0, 5.0, 5.0, 4.9], "r²SCAN+rVV10": [-2.79, 0.0, 5.0, 5.0, 4.9], "optB88-vdW": [-2.54, 0.0, 5.0, 5.0, 4.9], "RPBE": [-1.71, 0.0, 5.0, 5.0, 4.9]}, {"step": "SiH3Cl* → SiH2Cl* + H*, with no saddle by assumption", "times": "6", "note": "Many starts of SiH3Cl* fell apart as they relaxed on the learned potential PET-MAD, so the simulation lets it split and rejoin with no saddle, beside any path that has one. DFT didn't test that.", "reaction_energy_eV": {"rev-vdW-DF2": -1.08, "r²SCAN+rVV10": -1.15, "optB88-vdW": -1.05, "RPBE": -0.99}}, {"step": "SiH2Cl* → SiHCl* + H*", "times": "3", "rev-vdW-DF2": [-0.84, 0.37, 9.3, 9.9, 10.4], "r²SCAN+rVV10": [-0.84, 0.53, 7.6, 8.6, 9.2], "optB88-vdW": [-0.83, 0.37, 9.3, 10.0, 10.4], "RPBE": [-0.76, 0.51, 7.8, 8.7, 9.4], "bonds_at_the_saddle": "Si–H 2.04 Å", "log10_prefactor": 13.2}, {"step": "SiHCl* → SiCl* + H*", "times": "3", "rev-vdW-DF2": [-0.52, 0.72, 5.5, 6.8, 7.7], "r²SCAN+rVV10": [-0.53, 0.81, 4.5, 6.0, 7.0], "optB88-vdW": [-0.5, 0.77, 5.0, 6.4, 7.3], "RPBE": [-0.45, 0.79, 4.7, 6.2, 7.2], "bonds_at_the_saddle": "Si–H 2.17 Å", "log10_prefactor": 13.1}, {"step": "SiCl* → Cl* + Si*", "times": "3", "rev-vdW-DF2": [-1.47, 0.06, 11.9, 12.0, 12.0], "r²SCAN+rVV10": [-1.6, 0.08, 11.6, 11.8, 11.9], "optB88-vdW": [-1.46, 0.03, 12.1, 12.2, 12.2], "RPBE": [-1.27, 0.06, 11.9, 12.0, 12.0], "bonds_at_the_saddle": "Si–Cl 2.59 Å", "log10_prefactor": 12.5}, {"step": "SiH2Cl* + Cl* → SiH2Cl2*, with no saddle by assumption", "times": "3", "note": "Many starts of SiH2Cl2* fell apart as they relaxed on the learned potential PET-MAD, so the simulation lets it split and rejoin with no saddle, beside any path that has one. DFT didn't test that.", "reaction_energy_eV": {"rev-vdW-DF2": 1.69, "r²SCAN+rVV10": 1.73, "optB88-vdW": 1.67, "RPBE": 1.35}}, {"step": "SiH2Cl2* → SiH2Cl2(g)", "times": "3", "rev-vdW-DF2": [2.7, 2.7, -10.9, -6.0, -2.6], "r²SCAN+rVV10": [2.83, 2.83, -12.4, -7.3, -3.7], "optB88-vdW": [2.6, 2.6, -9.9, -5.2, -1.9], "RPBE": [1.68, 1.68, -0.1, 2.9, 5.0], "log10_prefactor": 17.7}, {"step": "2 H* → H2*", "times": "6", "rev-vdW-DF2": [2.3, 2.41, -12.1, -7.6, -4.4], "r²SCAN+rVV10": [2.49, 2.59, -14.1, -9.2, -5.8], "optB88-vdW": [2.28, 2.4, -12.1, -7.5, -4.4], "RPBE": [2.16, 2.29, -10.9, -6.5, -3.5], "bonds_at_the_saddle": "H–H 0.84 Å", "log10_prefactor": 13.6}, {"step": "H2* → H2(g)", "times": "6", "rev-vdW-DF2": [0.38, 0.38, 10.9, 11.4, 11.8], "r²SCAN+rVV10": [0.42, 0.42, 10.5, 11.1, 11.5], "optB88-vdW": [0.36, 0.36, 11.2, 11.7, 12.0], "RPBE": [0.17, 0.17, 13.0, 13.1, 13.1], "log10_prefactor": 14.8}]}]}, "competing_reactions": {"fastest_steps_of_each_reactant_and_ligand": {"Ti(C6H6)2*": [{"step": "Ti(C6H6)2* → Ti(cyclo[CCHCHCHCHCH])(C6H6)* + H*", "values": "as above"}, {"step": "Ti(C6H6)2* → Ti(C6H6)* + C6H6*", "rev-vdW-DF2": [-1.55, 0.71, 6.0, 7.3, 8.1], "r²SCAN+rVV10": [-1.62, 0.72, 5.9, 7.2, 8.1], "optB88-vdW": [-1.43, 0.72, 5.9, 7.2, 8.1], "RPBE": [-1.17, 0.77, 5.4, 6.7, 7.7], "bonds_at_the_saddle": "Ti–C 2.39 Å", "log10_prefactor": 13.5}, {"step": "Ti(C6H6)2* → Ti(C6H6)2(g)", "rev-vdW-DF2": [2.57, 2.57, -8.5, -3.7, -0.4], "r²SCAN+rVV10": [2.69, 2.69, -9.8, -4.8, -1.3], "optB88-vdW": [2.52, 2.52, -7.9, -3.3, 0.0], "RPBE": [0.5, 0.5, 13.0, 13.1, 13.1], "log10_prefactor": 18.9}], "SiH3Cl*": [{"step": "SiH3Cl* → SiH2Cl* + H*, with no saddle by assumption", "values": "as above"}, {"step": "SiH3Cl* → SiH3* + Cl*", "note": "Its lowest proposed path only rose, with no saddle, so the barrier is a lower bound for that path.", "rev-vdW-DF2": [-1.53, 0.03, 12.6, 12.6, 12.7], "r²SCAN+rVV10": [-1.57, 0.06, 12.2, 12.3, 12.4], "optB88-vdW": [-1.52, 0.02, 12.7, 12.8, 12.8], "RPBE": [-1.34, 0.03, 12.6, 12.7, 12.7], "log10_prefactor": 12.9}, {"step": "SiH3Cl* → SiH2Cl* + H*", "rev-vdW-DF2": [-1.08, 0.33, 9.7, 10.3, 10.6], "r²SCAN+rVV10": [-1.15, 0.37, 9.3, 10.0, 10.4], "optB88-vdW": [-1.05, 0.35, 9.5, 10.1, 10.5], "RPBE": [-0.99, 0.37, 9.3, 10.0, 10.4], "bonds_at_the_saddle": "Si–H 2.16 Å", "log10_prefactor": 13.2}, {"step": "SiH3Cl* → SiH3Cl(g)", "rev-vdW-DF2": [2.65, 2.65, -10.9, -6.1, -2.8], "r²SCAN+rVV10": [2.79, 2.79, -12.5, -7.4, -3.8], "optB88-vdW": [2.54, 2.54, -9.8, -5.2, -2.0], "RPBE": [1.71, 1.71, -0.9, 2.2, 4.3], "log10_prefactor": 17.2}], "C6H6*": [{"step": "C6H6* → cyclo[CCHCHCHCHCH]* + H*", "rev-vdW-DF2": [-0.83, 0.98, 4.3, 5.8, 6.9], "r²SCAN+rVV10": [-0.83, 1.08, 3.2, 4.9, 6.1], "optB88-vdW": [-0.74, 1.1, 3.0, 4.7, 6.0], "RPBE": [-0.62, 1.13, 2.6, 4.4, 5.7], "bonds_at_the_saddle": "C–H 1.58 Å", "log10_prefactor": 14.4}, {"step": "C6H6* → C6H6(g)", "values": "as above"}]}, "the_precursor_alone": {"about": "One dose and purge of the precursor on the clean face at 400 °C, in rev-vdW-DF2's simulation.", "gases_given_off_less_taken_up_per_nm2": {"C6H6(g)": 13, "Ti(C6H6)2(g)": -7.5, "H2(g)": 2.2}, "left_on_each_nm2": {"Ti*": 4.2, "cyclo[CCCCHCHCH]*": 2.1, "H*": 2.1}, "one_of_its_routes": "Ti(C6H6)2(g) → Ti* + 2 C6H6(g)", "steps": [{"step": "Ti(C6H6)2(g) → Ti(C6H6)2*", "values": "as above"}, {"step": "Ti(C6H6)2* → Ti(cyclo[CCHCHCHCHCH])(C6H6)* + H*", "values": "as above"}, {"step": "Ti(cyclo[CCHCHCHCHCH])(C6H6)* → Ti(C6H6)* + cyclo[CCHCHCHCHCH]*", "values": "as above"}, {"step": "Ti(C6H6)* → Ti* + C6H6*", "times": "2", "values": "as above"}, {"step": "C6H6* → C6H6(g)", "times": "2", "values": "as above"}, {"step": "Ti* + cyclo[CCHCHCHCHCH]* → Ti(cyclo[CCHCHCHCHCH])*", "values": "as above"}, {"step": "Ti(cyclo[CCHCHCHCHCH])* + H* → Ti(C6H6)*", "values": "as above"}]}, "by_thermodynamics": {"about": "Each reactant's most favourable overall reaction by itself or with the film, whatever its rate, among the calculated solids and this network's gases, by rev-vdW-DF2's free energy at 300 °C.", "Ti(C6H6)2": {"reaction": "68/5 Ti5Si3(s) + Ti(C6H6)2(g) → 51/5 Ti5Si4(s) + 6 TiH2(s) + 12 TiC(s)", "electronic energy, and free energy at 200, 300 and 400 °C with each gas at 1 bar, in eV": {"rev-vdW-DF2": [-21.65, -20.61, -20.17, -19.71], "r²SCAN+rVV10": [-22.69, -21.65, -21.21, -20.75], "optB88-vdW": [-22.56, -21.52, -21.08, -20.62], "RPBE": [-13.92, -12.88, -12.44, -11.98]}, "agreement": "The functionals agree on the sign at 300 °C, where they differ by up to 8.77 eV, or 47% of its mean size."}, "SiH3Cl": {"reaction": "13/5 Ti5Si3(s) + SiH3Cl(g) → 11/5 Ti5Si4(s) + 1/2 TiCl2(s) + 3/2 TiH2(s)", "electronic energy, and free energy at 200, 300 and 400 °C with each gas at 1 bar, in eV": {"rev-vdW-DF2": [-3.24, -2.09, -1.87, -1.64], "r²SCAN+rVV10": [-3.33, -2.18, -1.96, -1.73], "optB88-vdW": [-3.29, -2.14, -1.91, -1.69], "RPBE": [-1.82, -0.67, -0.45, -0.22]}, "agreement": "The functionals agree on the sign at 300 °C, where they differ by up to 1.51 eV, or 98% of its mean size."}}, "decomposition_in_the_gas": {"method": "Single points in Gaussian bases in our DFT code, on PBE0-D3(BJ) structures, for the single steps that a search with the learned potential OrbMol-v2 found likeliest. Saddles have transition-state theory's rates, and bonds that break without one a ceiling, from rejoining at every collision. The rates are for 10 Pa of the vapour in 100 Pa of N2, and are forward ones alone, so less is lost where the products rejoin. Surfaces, chains and routes of several steps aren't counted, and can be far faster. Against 5 measured rates of silanes' and aluminium alkyls' eliminations at high pressure, the rates were off by a mean factor of 18.1 in ωB97M-V, 19.8 in PBE0-D3(BJ) and 86.0 in r²SCAN-D4. As free-energy barriers, in ωB97M-V, 8 differences between them of over 0.2 eV (0.68 on average) were 29% off, and 100% had the right sign. So ωB97M-V missed our pass mark (tenfold, with differences under 50% off and 85% right in sign). No transition metal's rate was checked, nor the slowing at low pressure. These rates aren't in the simulation.", "Ti(C6H6)2": {"fastest_at_400_°C": "Ti(C6H6)2 → Ti(C6H6) + C6H6", "doubts": ["Some of these results are doubtful; see the notes after them."], "log10 of a ceiling on the calculated channels' forward rate per second at 200, 300 and 400 °C": {"ωB97M-V": [-10.7, -5.3, -1.5], "PBE0-D3(BJ)": [-13.1, -7.3, -3.2], "r²SCAN-D4": [-14.2, -8.2, -4.0], "ωB97M(2)": [-18.5, -11.7, -7.0], "CCSD(T)": [-18.9, -12.1, -7.3]}, "notes_on_the_results": {"doubts": ["The fastest channel, Ti(C6H6)2 → Ti(C6H6) + C6H6, needs a change of spin, so its real rate may be lower by many powers of ten.", "ωB97M-V's energy of Ti(C6H6)2 → Ti(C6H6) + C6H6 is 75 kJ/mol below CCSD(T)'s 360 (both electronic), so the main value is unsure.", "The energy of Ti(C6H6)2 → Ti(C6H6) + C6H6 by ωB97M(2) lies 39 kJ/mol outside the other functionals' 286 to 318 (all electronic). Either side may be wrong."]}}, "SiH3Cl": {"fastest_at_400_°C": "SiH3Cl → SiHCl + H2", "log10 of the calculated channels' forward rate per second at 200, 300 and 400 °C": {"ωB97M-V": [-16.1, -11.2, -7.7], "PBE0-D3(BJ)": [-14.9, -10.2, -6.9], "r²SCAN-D4": [-14.4, -9.8, -6.6], "ωB97M(2)": [-17.2, -12.1, -8.5], "CCSD(T)": [-16.5, -11.5, -8.0]}}}}, "simulated_growth": {"about": "Simulated every 25 °C. Growth is the metal's atoms a nm² in the last cycle, and counts from 0.15. It's unlimited, as in chemical vapour deposition, if it's over 30 or if a dose of the precursor by itself still deposits over a quarter as much after 200 to 1,900 s of it, on the shared steps, which lack any traps or routes that this cycle's add. That deposit may then still be changing, by tenfold or more. What one reactant deposits otherwise is named at about that share, and etching is a net loss of the metal. Such rates assume an endless supply of gas. Self-limited growth needn't be saturated, since the cycle may clear the residues that stop a reactant by itself. A window is where growth is self-limited, the metal's share of the deposit is within 9 at.% of the film's, the precursor doesn't go on depositing with its residues, and no foreign solid is named. One is named only if it's favoured at the end of every dose (in unlimited growth, of the precursor's), among the elements and the incomplete set of compounds, nearly all binary, that were calculated. The face also has to hold over one atom a nm² of each of its foreign elements, even if only in whole ligands, so a solid may be favoured within a window too. Of several, the one that gains most for each of its atoms is named, though another may be more stable. Wherever growth passed those tests as self-limited, up to five cycles were also run with the precursor's dose 100 times as long, and likewise with that of any co-reactant with Al or Zn. The precursor's part of a deposit is its metal, and that co-reactant's is all the rest. Unless that part was then under 4.5 atoms a nm², or under 7.5 times the usual growth, whole runs followed with the dose 10 and 100 times as long, and one that swings gives its mean. A rise from one length to the next is steep if each usual dose's length adds over 0.15 atoms a nm², and over a quarter of the usual growth. Growth doesn't count as self-limited where that part passes 45 atoms a nm² (80 for the precursor on a metal, with a co-reactant of Si or B, or with one of Al or Zn where the precursor alone deposits under 0.15) with or after a steep rise, even if it then levels off. Where the hundredfold dose gave under 45, but over 13.5 and over 22.5 times the usual growth, a dose 1,000 times as long was run too, which counts only if its own rise is steep. All those runs start from the clean face, which a longer dose can poison sooner, so a rise can be missed. The amounts are given up to 400 °C, and not for the further runs. All four functionals put every checked deposition from a halide, a carbonyl or RuO4 too far uphill, by about half of its enthalpy's mean size, so a lack of growth, or etching, may be false even where they agree.", "doubt": "Any metal from the precursor by itself grows at this compound face's rates, though it would soon cover the face, so such growth may be false. The precursor's carbon has no sink in the model's main runs, so any that stays shuts the face, and limits the growth by assumption. A lack of deposition by the precursor alone, or a window's upper end, is therefore no sign that it's stable. In the other limit, if its carbon can also become graphite with no barrier, which may be too easy, the precursor alone still stops up to 650 °C in rev-vdW-DF2. Other residues, or fragments that don't reach bare C, can still shut the face, so that is no sign of stability either. ", "rev-vdW-DF2": {"outcomes": {"50 to 125 °C": "no growth of Ti5Si3, with solid TiH2 favoured", "150 to 225 °C": "no growth of Ti5Si3", "250 to 650 °C": "no growth of Ti5Si3, with solid SiC favoured"}, "°C": [100, 150, 200, 250, 300, 350, 400], "Ti in a cycle": [0, 0.033, 0.043, 0, 0, 0, 0], "Si in a cycle": [0, 0.038, 0.089, 0, 0, 0, 0], "Ti from the precursor alone, with no sink for its carbon": [0, 0, 0, 0.025, 0, 0, 0], "Ti from the precursor alone, if its residues can form solids, and its carbon graphite, with no barrier": [0, 0, 0, 0.025, 0, 0, 0], "still_changing_in_the_last_cycle": "200 to 225 °C", "C left in broken ligands by its first dose": [8.9, 8.9, 8.9, 9.3, 12, 13, 13], "at_400_°C_where_the_cycles_give_no_growth": {"left_on_each_nm2": {"Si*": 20, "H*": 2.1, "cyclo[CCCCHCHCH]*": 1.5, "C*": 1.1}}}, "r²SCAN+rVV10": {"°C": [100, 150, 200, 250, 300, 350, 400], "Ti in a cycle": [0, 0.019, 0, 0, 0], "Si in a cycle": [0, 0, 0, 0, 0], "Ti from the precursor alone, with no sink for its carbon": [0, 0, 0, 0, 0, 0], "Ti from the precursor alone, if its residues can form solids, and its carbon graphite, with no barrier": [0, 0, 0, 0, 0, 0], "atoms a nm² in a cycle with longer doses of Ti(C6H6)2": {"200 °C": {"times as long": [1, 10, 100, 1000], "Ti": [3.1, 20, 55], "Si": [0.55, 1.1, 1.1]}, "225 °C": {"times as long": [1, 10, 100, 1000], "Ti": [0.22, 5.0, 24, 63], "Si": [3.8, 5.0, 5.2]}}, "still_changing_in_the_last_cycle": "150 to 175 and 250 to 275 °C", "earlier_cycles_that_did_grow_where_the_last_doesn't,_if_ten_or_more": {"250 °C": 55, "275 °C": 15}, "C left in broken ligands by its first dose": [8.9, 8.9, 8.9, 8.9, 9.8, 12, 12], "at_175_°C_where_the_cycles_give_no_growth": {"left_on_each_nm2": {"SiH3Cl*": 6.2, "H*": 6.0, "Ti*": 4.0, "SiH2Cl*": 3.0}, "most_limiting_step": "Ti(C6H6)2* → Ti(C6H6)* + C6H6*, in the dose and purge of Ti(C6H6)2. Its barrier on the bare face is 0.72 eV. Made ten times faster both ways, it raises the growth a few cycles later from 0.11 to 1.1, the most of 9 tried that pile up no residue. Over the last 20 of 200 more cycles the mean growth is 1.1 with that haste, and 0.11 without."}}, "optB88-vdW": {"outcomes": {"50 to 125 °C": "no growth of Ti5Si3, with solid TiH2 favoured", "150 to 225 °C": "no growth of Ti5Si3", "250 to 650 °C": "no growth of Ti5Si3, with solid SiC favoured"}, "°C": [100, 150, 200, 250, 300, 350, 400], "Ti in a cycle": [0, 0.1, 0, 0, 0, 0, 0], "Si in a cycle": [0, 0.086, 0, 0, 0, 0, 0], "Ti from the precursor alone, with no sink for its carbon": [0, 0, 0, 0.025, 0, 0, 0], "Ti from the precursor alone, if its residues can form solids, and its carbon graphite, with no barrier": [0, 0, 0, 0.025, 0, 0, 0], "still_changing_in_the_last_cycle": "125 and 175 to 225 °C", "C left in broken ligands by its first dose": [8.9, 8.9, 9.1, 11, 12, 12, 13], "at_400_°C_where_the_cycles_give_no_growth": {"left_on_each_nm2": {"Si*": 18, "H*": 2.1, "cyclo[CCCCHCHCH]*": 1.8, "C*": 0.72}}}, "RPBE": {"outcomes": {"50 to 325 °C": "no growth of Ti5Si3", "350 to 650 °C": "no growth of Ti5Si3, with solid SiC favoured"}, "°C": [100, 150, 200, 250, 300, 350, 400], "Ti in a cycle": [0, 0, 0, 0, 0, 0, 0], "Si in a cycle": [0.0059, 0.0071, 0, 0, 0, 0, 0], "Ti from the precursor alone, with no sink for its carbon": [0.052, 0.55, 0.098, 0.027, 0, 0, 0], "Ti from the precursor alone, if its residues can form solids, and its carbon graphite, with no barrier": [0.052, 0.55, 0.098, 0.027, 0, 0, 0.01], "still_changing_in_the_last_cycle": "150 °C", "C left in broken ligands by its first dose": [9.3, 6.5, 6.5, 6.9, 7.6, 8.8, 8.8], "at_400_°C_where_the_cycles_give_no_growth": {"left_on_each_nm2": {"Si*": 18, "H*": 2.1, "cyclo[CCCCHCHCH]*": 1.4, "C*": 1.3}}}, "rev-vdW-DF2, if every adsorbate crowds every other": {"50 to 150 °C": "no growth of Ti5Si3, with solid TiH2 favoured", "175 to 300 °C": "no growth of Ti5Si3", "325 to 350 °C": "growth, off the film's composition; the deposit rises steeply with a longer dose of Ti(C6H6)2, to several layers", "375 °C": "unlimited growth, off the film's composition", "400 to 500 °C": "no growth of Ti5Si3", "525 to 625 °C": "no growth of Ti5Si3; the precursor by itself deposits more if its residues can form Ti8C5", "650 °C": "no growth of Ti5Si3"}, "rev-vdW-DF2, if a metal atom can join or leave the film with one halogen, as at a kink": {"50 to 125 °C": "no growth of Ti5Si3, with solid TiH2 favoured", "150 to 225 °C": "no growth of Ti5Si3", "250 to 650 °C": "no growth of Ti5Si3, with solid SiC favoured"}}, "one_simulated_cycle": {"about": "Cycle 100 of rev-vdW-DF2's simulation at 400 °C, on each nm². Only the largest amounts are given.", "doses": [{"dose": "Ti(C6H6)2", "gases_given_off_less_taken_up": {}, "left_after_its_purge": {"Si*": 20, "H*": 2.1, "cyclo[CCCCHCHCH]*": 1.5, "C*": 1.1, "CHCHCC*": 0.42, "CHCC*": 0.22}, "change_in_solids": {}}, {"dose": "SiH3Cl", "gases_given_off_less_taken_up": {}, "left_after_its_purge": {"Si*": 20, "H*": 2.1, "cyclo[CCCCHCHCH]*": 1.5, "C*": 1.1, "CHCHCC*": 0.42, "CHCC*": 0.22}, "change_in_solids": {}}]}, "simulated_window_up_to_400_°C": {"rev-vdW-DF2": "none", "r²SCAN+rVV10": "none", "optB88-vdW": "none", "RPBE": "none", "agreement": "No functional has one.", "rev-vdW-DF2, if every adsorbate crowds every other": "none", "rev-vdW-DF2, if a metal atom can join or leave the film with one halogen, as at a kink": "none", "self-limited growth, without the window's other conditions": {"rev-vdW-DF2": "none", "r²SCAN+rVV10": "200 to 225 °C", "optB88-vdW": "none", "RPBE": "none"}}}